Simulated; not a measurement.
{"formula": "CoGa3", "space_group": "P4_2/mnm", "property": "relaxed structure and ground state", "method": {"name": "AM05", "program": "VASP 6.6.1", "in_general": "The crystal is relaxed with density functional theory in VASP, a plane-wave PAW code, using AM05, a GGA functional, with spin. DFT starts from a learned potential's guess (PET-MAD or PET-OMat) where that lies near the starting structure, and from the starting structure too where the guess goes far. A few collinear magnetic orders are tried wherever a moment survives, and the relaxation keeps the starting symmetry unless such an order lowers it. All this is at 0 K, for perfectly ordered crystals, without zero-point energy, spin–orbit coupling, a Hubbard U or long-range dispersion forces. VASP gives the energies, forces and stresses, and our own optimiser moves the atoms and the cell, with the stress corrected for the finite cutoff."}, "values": {"volume_Å3_per_atom": 15.08, "density_g_per_cm3": 7.38, "formation_energy_eV_per_atom": -0.309, "band_gap_eV": 0.0, "magnetic_order": "none"}, "structure": {"cell": {"a": 6.166, "c": 6.348}, "sites": [["Co", "4f", 0.1531, 0.1531, 0], ["Ga", "4c", 0, 0.5, 0], ["Ga", "8j", 0.3474, 0.3474, 0.2554]], "relaxed_in": "AM05", "starting_structure": "a measured one from the Crystallography Open Database", "before_relaxation": {"space_group": "P4_2/mnm", "cell": {"a": 6.23, "c": 6.431}, "sites": [["Co", "4f", 0.1538, 0.1538, 0], ["Ga", "4c", 0, 0.5, 0], ["Ga", "8j", 0.348, 0.348, 0.2546]]}}, "measured": ["Measured at an unlisted temperature: a = 6.230 Å and c = 6.431 Å (Journal of Solid State Chemistry 164, 100, 2002; COD 1536084). The relaxed volume is 3.3% smaller. In the measured cell, the relaxed fractional coordinates put every atom within 0.01 Å of its measured place."], "notes_on_the_results": {"notes": ["Relaxed CoGa₃: space group P4_2/mnm, 16 atoms in the primitive cell, 15.08 Å³ per atom, 7.38 g/cm³", "Neighbours: Co has 8 Ga (4 at 2.34 and 4 at 2.44 Å) and 1 Co at 2.67 Å. Ga1 has 2 Co at 2.34 Å (180° apart) and 8 Ga (4 at 2.81 and 4 at 2.85 Å). Ga2 has 3 Co (1 at 2.34 and 2 at 2.44 Å) and 5 Ga (1 at 2.66, 2 at 2.81 and 2 at 2.85 Å).", "Formation energy: −0.309 eV per atom, from ferromagnetic hcp Co (space group P6_3/mmc) and α-Ga (space group Cmce).", "Magnetism: no moments. No lower state came from starting with parallel or opposed spins.", "Band gap (AM05): none, so it is a metal. Its electrons could fill whole bands, but these overlap the next by at least 0.72 eV. The density of states at the Fermi level, averaged over about 0.1 eV, is 0.21 per eV per atom."]}, "run_times": {"this_calculation": ["VASP, AM05 single point, 11 runs: from 42 s (16 atoms, 3×3×3 k-mesh, spin-polarised, light settings) to 9.8 min (32 atoms, 48 k-points, spin-polarised, light settings) on 32 vCPUs, summing to 31 min.", "The learned potential PET-OMat, finite-difference Hessian to precondition DFT's relaxation (16 atoms): 10 s on 4 vCPUs (AMD EPYC).", "VASP, AM05 relaxation (16 atoms, 5×5×5 k-mesh, 6 steps): 6.3 min on 32 vCPUs (AMD EPYC).", "VASP, AM05 single point with band energies (16 atoms, 192 k-points, bands at 266 k-points): 18 min on 32 vCPUs (Intel Xeon).", "Together these used 29 vCPU-hours."]}}